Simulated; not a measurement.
{"formula": "Mg2TeSe", "space_group": "P3m1", "property": "point defect", "of": {"defect": "Mg vacancy", "site": ["Mg", "1a", 0, 0, 0]}, "method": {"name": "HSE06 supercell at one k-point, with the atoms held where r²SCAN+rVV10 left them after a search in PBEsol, and corrected for its size", "program": "VASP 6.6.1, with our DFT code for the band gap and the permittivities, and pydefect 0.10.1 for the correction", "known_error": "This sort of defect wasn't checked systematically, but donors' levels deeper than 0.1 eV were 0.3 eV from measured ones on average, and anion vacancies' 0.5 eV; it binds localised holes less deeply than our study in r²SCAN, by up to 2 eV in the widest gaps."}, "notes": ["Charges from +4 to −2 were calculated, in a supercell of 48 atoms whose images lie 11.3 Å apart. There, at one mean-value k-point, away from Γ, VASP relaxed 28 defect structures with PBEsol, and then, with r²SCAN+rVV10, the best at each charge that the defect held. A relaxation stops, often at its first step in the second functional, once it is predicted to gain under 4 meV more in the first or 8 meV in the second, and that gain is counted. One that runs out of steps may have up to 50 meV left. The size correction (after Kumagai and Oba) uses a static permittivity of 7.0 to 7.5 by axis. Of two sites it is on the one that is lowest at a charge of −2, by 0.06 eV in PBEsol. Its other charges were started only there, and on another site its levels may differ.", "The remaining notes are on the crystal's structure and ground state.", "The gap in r²SCAN+rVV10 is typically 20 to 30% too narrow, by our tests.", "With spin–orbit coupling a gap in r²SCAN+rVV10 is usually too narrow, so it needn't be nearer the real one than the gap without."], "caution": "Some of these results are doubtful; see the notes after them.", "values": {"host_band_gap_eV": 2.67, "stable_charges": null, "transition_levels": [{"charges": "+2/-1", "above_valence_band_eV": null, "below_conduction_band_eV": null}, {"charges": "-1/-2", "above_valence_band_eV": 0.95, "below_conduction_band_eV": 1.71}]}, "structure": {"cell": {"a": 4.38, "c": 7.116}, "sites": [["Mg", "1a", 0, 0, 0], ["Mg", "1b", "1/3", "2/3", 0.4598], ["Te", "1a", 0, 0, 0.6073], ["Se", "1b", "1/3", "2/3", 0.0989]], "relaxed_in": "r²SCAN+rVV10", "starting_structure": "a calculated one from the Alexandria database"}, "ground_state": {"method": "r²SCAN+rVV10", "program": "our DFT code", "energy_above_hull_meV_per_atom": 35, "magnetic_order": "none"}, "notes_on_the_results": {"notes": ["VASP then ran HSE06 on four of the defect's structures and on the perfect cell, with the atoms held. Those are the states that were stable in r²SCAN or might become so, and the hybrid hasn't tested any other charge. The valence-band top is the perfect cell's highest level, moved by r²SCAN's step from its k-point to the true top, and the gap of 2.7 eV is HSE06's by our DFT code. These values leave out spin–orbit coupling, which narrows the ground state's gap by 0.26 eV.", "As the Fermi level rises through the gap, the defect's charge seems to go from +2 to −1, then −2. (+2/−1) isn't settled: at a charge of 0, a further hole may well be held like the one before it, but this method can't show by how much. The charge of +2 may not be stable at all, since the state at a charge of 0 may lie lower. (−1/−2) lies 0.95 eV above the valence-band top and 1.71 eV below the conduction-band bottom.", "Counting from the valence-band top, the study from r²SCAN+rVV10's energies, in the same gap, has (+2/−1) unsettled at 0.27 eV; (−1/−2) at 1.40 eV. That study's energy at a charge of −1 isn't plain r²SCAN's, whose self-interaction tends to spread a carrier. The trapped hole's energy is taken from its orbital, as calculated in the same structure without that carrier. Not all of that study's levels are settled.", "At a charge of −2, its 3 nearest Se (at first 2.63 Å away) move about 0.05 Å outwards, and its nearest Te (at first 2.79 Å away) moves about 0.15 Å inwards. At a charge of −1, with one unpaired electron and 74% of the atoms' spin on one Te, its 3 nearest Se (at first 2.63 Å away) move about 0.05 Å outwards, and its nearest Te (at first 2.79 Å away) moves about 0.15 Å outwards. At a charge of +2, one Te atom nearby moves 3.1 Å, into the empty site, and then has 3 Se at 2.80 Å.", "With self-interaction taken out, the study in r²SCAN traps a hole 1.40 eV from the valence-band top, at a charge of −1. Methods can differ by half an eV or more on such a carrier, even on one structure.", "At a charge of +2, +1 and 0 at least one starting structure didn't settle, or rearranged the whole cell, and is left out. At a charge of 0 or above, the vacancy's holes can bond the anions around it in many ways. So further starting structures brought those anions together, or moved one towards the empty site. The most promising new structures, if any, were also relaxed in r²SCAN+rVV10, and count where it finds them clearly lower. A still lower one isn't ruled out.", "These further numbers aren't settled. By HSE06's own states, at +2, −1 and −2, (+2/−1) lies 0.51 eV above the valence-band top.", "At a charge of +2 it has in effect become Te on Mg's site beside a vacancy of Te. No barrier to that change was calculated, so a plain vacancy may persist, with other levels. Only the nearest neighbours are listed, so longer bonds may be left out.", "HSE06 often makes so wide a gap too narrow, by a few tenths of an eV or, in the widest, by over 2 eV, so levels may lie further from one edge or both than is given, and one just inside the true gap may be missed.", "The remaining notes are on the crystal's structure and ground state.", "Another structure of this formula, one from Alexandria in space group I-42d, lies 12 meV per atom below the crystal."]}, "run_times": {"this_property": ["Our DFT code, r²SCAN single point, 2 runs (4 atoms): 6 s (108 k-points) and 11 s (450 k-points) on 4 vCPUs (AMD EPYC).", "Our DFT code, r²SCAN single point with band energies, 2 runs (4 atoms, 108 k-points): 6 s (bands at 7 k-points) and 11 s (bands at 68 k-points) on 4 vCPUs (AMD EPYC).", "Our DFT code, HSE06 single point (4 atoms, 108 k-points): 12 s on 16 vCPUs (AMD EPYC).", "Our DFT code, r²SCAN single point with band energies (4 atoms, 196 k-points, bands at 4 k-points): 8 s on 4 vCPUs (Intel Xeon).", "Our DFT code, r²SCAN DFPT Γ-point phonons, permittivity and Born charges with their ground state (4 atoms, 144 k-points, further k-points of its own for the field's response): 42 s on 4 vCPUs (AMD EPYC).", "pydefect, finite-size charge corrections, 37 runs: 2 to 5 s each on 4 vCPUs, summing to 1.7 min.", "Its runs, timed or not, include those on the perfect crystal, and the semilocal search for the defect's structures."]}}